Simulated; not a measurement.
{"film": "amorphous In–Ga–Zn oxide (In:Ga:Zn = 2:1:1)", "defect": "two added H, from a split H₂", "method": "Plane-wave PAW DFT in VASP 6.6.1, with the potentials In_d, Ga_d_GW, Zn, O and H, at 450 eV, in a periodic amorphous cell of about 72 metal atoms, made self-consistent at the one k-point (¼, ¼, ¼). Each run begins with a rough one in PBEsol, which in a charged cell gives a BRMIX warning, as it starts from neutral atoms. Every run is a single point at a structure that r²SCAN relaxed in our DFT code, in a cell that a learned potential had quenched. A defect's structure is a minimum from a search about one site. It needn't be the lowest there, nor its charge the stable one. The cell has one defect for about 100 O, and a uniform background cancels any charge. Its O are matched to the perfect film's by the least movement, which also names any vacant site, and a distance from the defect is from the nearest of that site and its H. r²SCAN and LAK are meta-GGAs, and HSE06 is a screened hybrid. A shift is a core electron's binding energy, as XPS sees it, less its element's mean in the perfect cell. An initial-state shift has no hole, and is that of the depth of r²SCAN's 1s level, for the metals too. A shift with the hole comes from the cost in total energy of taking an electron from one atom's O 1s, In 3d, Ga 2p or Zn 2p shell and out of the cell, while the valence electrons relax, without spin, and the atoms and the other core electrons are held. That cost less the 1s level's depth is set against its mean over eight O, or two atoms of that metal, drawn at random from the perfect cell, and the difference is added to the initial-state shift. A defect's cell is aligned with the perfect one on the levels of the half of the atoms that lie furthest from the defect. The atoms described are any hydroxyl's O, the nearest metal to any H on metal and, where electrons are trapped, the nearby metal or pair of metals whose spheres gain most s electrons in r²SCAN. Beside an H, those must also match the metals that hold the electrons in our DFT code. If that leaves no O or no metal, the most changed one is added, which is that within 4 Å whose 1s level the defect moves most, up or down. In, Ga and Zn count as bonded to O within 2.65, 2.35 and 2.5 Å, and to H within 2.45, 2.2 and 2.25, and H to O within 1.3.", "film's_making": "The film is modelled by 8 cubic, periodic and stoichiometric cells of 171 atoms, with no surface and no hydrogen of their own. A learned potential cooled each from a melt, at 10 K/ps from 1,900 to 700 K, at no pressure. r²SCAN relaxed the cells to zero pressure, though a cube keeps a shear stress of about 1 GPa, and aged them: it put a vacancy (neutral, and +2) or a proton at each O, or a hydride beside each metal atom, relaxed, undid that and relaxed again, and kept any form that was over 0.04 eV lower with no O–O or metal–metal bond. A wider search can still find lower ones. A sputtered or ALD film isn't made so, and its structure may differ.", "known_errors": "An initial-state shift can have the wrong sign beside a defect: in our first 450 or so defects, r²SCAN's hole added 0.4 to 1.0 eV at a hydroxyl, and took 0.3 to 1.0 eV from a metal with trapped electrons, 0.2 ± 0.1 from a hydride's metal and 0.1 ± 0.2 from an O beside a vacancy. Beside a charged defect that was alone, with no free carriers, the shifts would be roughly 0.2 eV higher for each positive charge and lower for each negative one, which can be 100% of them, and that isn't added. The few drawn atoms leave the zero of the shifts with a hole unsure by about 0.04 eV, or 8% of a shift of 0.5 eV. In five defects' cells, a cutoff of 600 eV or four k-points moved r²SCAN's shifts by at most 0.01 eV, or 2% of their mean size. Between gases, such shifts were within about 5% of those of PySCF with all electrons, though each metal had only two or three gases. No larger cell was tried, and no second code has repeated a film.", "lab_check": "Against hydroxyls' measured O 1s shifts in eight crystalline hydroxides and oxyhydroxides, r²SCAN's were 14% (0.16 eV) off on average, mostly too small, which passes our bar of 25%. LAK's and HSE06's were 12% off. In amorphous InGaZnO₄, ZnGa₂O₄ and ZnAl₂O₄, seven separations of O 1s from a metal's line, less the same in that metal's own oxide, were 92% (0.23 eV) off in r²SCAN, which misses that bar, though the sources themselves scatter by 0.1 to 0.3 eV. The shifts of metal–metal bonds in GaSe and InSe had the right sign and were 33% too small, but are too few for a test. No shift at a vacancy or a hydride was checked.", "series": "XPS shifts: split H₂ molecules in amorphous In–Ga–Zn oxide (In:Ga:Zn = 2:1:1)", "cell": {"name": "cell 4, site 163", "atoms_with_no_defect": "In36 Ga18 Zn18 O99", "side_Å": 13.0, "film's_density_g/cm³": 6.1}, "charge": "0", "hydrogen_is": "one H on metal and a hydroxyl", "atoms_within_4_Å_of_the_defect_or_described_below,_by_their_numbers_in_this_cell,_xyz_in_Å": "H 171: 0.00 0.00 0.00; H 172: -0.22 -1.16 -1.96; O 163: -0.18 -0.64 0.72; In 33: -1.37 0.10 -2.34; O 85: -0.05 1.60 -1.23; Zn 60: -1.06 0.36 2.24; Ga 41: 0.59 -2.63 -3.93; O 117: 1.69 -2.84 -2.47; In 27: 1.69 -1.79 0.87; O 149: -0.92 -1.74 -4.62; O 158: -3.00 -1.21 -2.84; O 110: -1.28 2.31 1.38; Ga 50: -1.41 2.66 -0.48; O 107: 2.94 -0.78 -0.53; O 148: 1.62 -1.06 -4.47; O 139: -0.79 -3.93 -3.32; In 30: 2.88 -1.05 -2.70; O 170: -2.68 1.46 -1.27; O 104: -0.94 1.33 -4.03; O 160: -2.14 -3.49 -0.56; In 18: -1.40 -2.84 1.18; Ga 37: -2.42 -2.77 -4.09; O 129: 0.39 -3.65 0.38; In 11: -0.63 -4.64 -1.35; O 131: 2.80 -0.50 2.19; O 115: -1.32 -1.83 2.88; O 127: 2.94 2.19 0.17; O 126: 0.33 0.28 3.68; In 2: -3.78 -2.53 -1.34; In 13: -0.20 0.01 -5.68", "about_this_form": ["This form is a minimum in r²SCAN, but not in HSE06. Relaxing it in HSE06 in our DFT code led to another structure, with a move of 0.6 Å. All values here, HSE06's included, are at r²SCAN's structure."], "atoms": [{"line": "O 1s of atom 163", "is": "a hydroxyl's O", "neighbours_(and_how_many_O_each_metal_has)": "Zn at 2.02 Å (5 O), In at 2.19 Å (6 O), In at 2.56 Å (5 O); H at 0.981 Å", "from_the_defect_Å": 0.98, "in_the_perfect_film": "Zn at 1.92 Å (4 O), In at 2.09 Å (6 O), In at 2.11 Å (5 O)", "moved_from_there_Å": 0.43, "initial-state_shift_in_r²SCAN_eV": 0.81, "of_which_the_change_from_the_perfect_film_eV": 1.17, "shift_with_the_hole_eV": {"r²SCAN": 1.48, "LAK": 1.62, "HSE06": 1.49}}, {"line": "In 3d of atom 33", "is": "the nearest metal to an H on metal", "neighbours": "O at 2.13, 2.16, 2.17 and 2.28 Å; H at 1.75 Å; nearest metal Ga at 3.16 Å", "from_the_defect_Å": 1.75, "in_the_perfect_film": "O at 2.07, 2.11, 2.13, 2.16 and 2.40 Å; nearest metal Ga at 3.11 Å", "moved_from_there_Å": 0.28, "initial-state_shift_in_r²SCAN_eV": -0.04, "of_which_the_change_from_the_perfect_film_eV": -0.6, "shift_with_the_hole_eV": {"r²SCAN": -0.12, "LAK": -0.16, "HSE06": -0.16}}], "other_atoms_within_4_Å": {"columns": "the atom (and its neighbours), its distance from the defect in Å, its initial-state shift in r²SCAN, and the change in that from the perfect film, in eV", "rows": ["O 85 (In2Ga) 2.02 -0.60 -0.31", "Zn 60 (5 O, was 4 O) 2.50 0.07 0.02", "Ga 41 (5 O) 2.58 -0.19 -0.16", "O 117 (In2Ga) 2.59 -0.13 -0.09", "In 27 (6 O) 2.61 0.06 0.24", "O 149 (InGa2Zn, was In2Ga2) 2.81 -0.17 -0.51", "O 158 (In3Ga) 2.92 0.00 -0.22", "O 110 (Ga2Zn) 2.98 0.32 -0.05", "Ga 50 (5 O) 3.05 -0.06 -0.03", "O 107 (In3Ga) 3.08 -0.20 0.08", "O 148 (In3Ga) 3.12 0.23 -0.05", "O 139 (InGa3) 3.14 -0.09 -0.13", "In 30 (5 O) 3.18 0.18 -0.06", "O 170 (In2GaZn) 3.30 0.13 -0.01", "O 104 (In4) 3.32 -0.01 -0.16", "O 160 (In3) 3.33 -0.06 0.25", "In 18 (5 O) 3.38 0.49 0.68", "Ga 37 (6 O) 3.47 -0.12 -0.19", "O 129 (In4) 3.47 -0.04 0.41", "In 11 (6 O) 3.56 0.25 0.09", "O 131 (In3) 3.59 -0.63 0.04", "O 115 (In2Zn2) 3.66 -0.08 0.36", "O 127 (In3) 3.67 -0.39 0.00", "O 126 (In2Zn2) 3.71 -0.32 -0.10", "In 2 (6 O) 3.87 -0.63 0.10", "In 13 (6 O) 3.90 -0.06 -0.14"]}, "initial-state_shifts_in_r²SCAN_of_the_cell's_98_O_other_than_a_hydroxyl's": {"mean_change_from_the_perfect_film_of_the_16_within_4_Å_eV": -0.03, "greatest_eV": {"here": 1.03, "at_the_same_sites_in_the_perfect_film": 0.82}, "number_over_+0.8_eV": {"here": 1, "at_the_same_sites_in_the_perfect_film": 1}}, "mean_seconds_for_one_hole_on_16_vCPUs,_with_the_last_two_starting_from_r²SCAN's_orbitals": {"the start in PBEsol": 234, "r²SCAN": 378, "LAK": 498, "HSE06": 2478}, "run_times": ["r²SCAN ground state, with core levels and field gradients, in VASP, 2 runs (171 to 173 atoms): 620 to 772 s each on 16 vCPUs (AMD EPYC, Intel Xeon).", "single points with a core hole in r²SCAN, then LAK, then HSE06, in VASP, 2 runs (173 atoms): 2,421 to 4,758 s each on 16 vCPUs (AMD EPYC).", "LAK ground state, with core levels and field gradients, in VASP (173 atoms): 882 s on 16 vCPUs (AMD EPYC).", "HSE06 ground state, with core levels and field gradients, in VASP (173 atoms): 4,040 s on 16 vCPUs (AMD EPYC)."]}